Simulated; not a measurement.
{"formula": "Cu3TiTe2S2", "space_group": "Cmm2", "property": "plasma frequency and Fermi velocity", "method": {"name": "r²SCAN", "program": "The DFT code and BoltzTraP2 26.3.1", "known_error": "In our tests on 28 metals, its plasma frequencies missed the measured ones by 13% in the median and were mostly too high, most of all in the magnets Fe and FeSn, at 1.7 and 2.6 times the measured."}, "notes": ["BoltzTraP2 interpolated the bands from 197 irreducible k-points. The sums over the Fermi surface are at 300 K, without spin–orbit coupling. The plasma frequency is Drude's, unscreened. All electrons are taken to have one mean free path λ, which isn't calculated. Correlations that make electrons heavier are left out."], "values": {"plasma_frequency_eV": 2.21, "rms_fermi_velocity_1e5_m_per_s": 3.02, "resistivity_times_mean_free_path_1e-16_ohm_m2": 32.2, "lowest_plasma_frequency_eV": 1.12, "highest_plasma_frequency_eV": 3.44, "resistivity_times_mean_free_path_along_best_axis_1e-16_ohm_m2": 14.2, "resistivity_times_mean_free_path_along_worst_axis_1e-16_ohm_m2": 106}, "structure": {"cell": {"a": 8.092, "b": 7.85, "c": 5.738}, "sites": [["Cu", "2a", 0, 0, 0], ["Cu", "4c", 0.25, 0.25, 0.4524], ["Ti", "2a", 0, 0, 0.4895], ["Te", "4d", 0.2665, 0, 0.7523], ["S", "4e", 0, 0.2305, 0.2518]], "relaxed_in": "r²SCAN", "starting_structure": "a calculated one, made by putting other elements into a structure from the Materials Project or the Crystallography Open Database and relaxing it with the learned potential PET-OMat"}, "ground_state": {"method": "r²SCAN", "program": "dft", "energy_above_hull_meV_per_atom": 62, "magnetic_order": "none"}, "notes_on_the_results": {"notes": ["The plasma frequency is 3.44 eV along b, 1.26 along c and 1.12 along a, with a root mean square of 2.21. On their own k-mesh, these sums have 0.47 states per eV and atom at the Fermi level.", "The resistivity times λ is 14.2 × 10⁻¹⁶ Ω m² along b, 75.9 along c and 106 along a, with a harmonic mean of 32.2."]}, "run_times": {"this_property": ["r²SCAN single point with band energies (8 atoms, 250 k-points, bands at 76 k-points): 23 s on 4 vCPUs (AMD EPYC).", "r²SCAN single point with band energies, 2 runs (8 atoms, 250 k-points): 17 s (bands at 197 k-points) and 24 s (bands at 320 k-points) on 16 vCPUs (AMD EPYC).", "BoltzTraP2, band interpolation and Boltzmann transport, 2 runs (8 atoms, 3 bands): 2 s (76 irreducible k-points) and 2 s (197 irreducible k-points) on 4 vCPUs (AMD EPYC).", "Together these used 13 vCPU-minutes."]}}